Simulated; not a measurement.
{"material": "Ti₃Pt₅ on AlN(0001)", "family": "contacts to nitride semiconductors", "design": {"semiconductor": "AlN", "face": "(0001)", "contact": "Ti3Pt5"}, "name": "Ti₃Pt₅ on AlN(0001)", "semiconductor": "AlN", "semiconductor_face": "(0001)", "contact": "Ti3Pt5", "contact_structure": "relaxed from COD 1522192", "contact_space_group": "Ibam", "spin": "none, so any magnetic order is left out", "terminating_element": null, "segregated_element": null, "method": "Periodic cells of alternating semiconductor and contact, each with two interfaces and its own orientation of the contact, which takes the strain. The learned potential PET-MAD chose each cell's endings and arrangement. Our DFT code then relaxed all but the semiconductor's middle in r²SCAN (PAW, 480 eV). A barrier joins r²SCAN's Fermi level to the bulk's HSE06 band edges through the electrostatic potential in that middle, with spin–orbit coupling in the valence edge. It is the named face's, and the interface energy is the mean of that face's and the opposite one's. The interface energy is against the bulk semiconductor and the strained contact, whose strain energy is the learned potential's, at the chemical potentials given, which are in the middle of any range that is left free, and against the pure element for any added atoms. That with no reservoir has each cell at the potentials that favour it least, of those that the two crystals allow. A relaxation has settled once its forces are under 0.12 eV/Å and the next step promises under 0.03 eV, or once they are under 0.35 eV/Å and two steps have gained under 0.03 eV.", "check_against_measurements": {"summary": "This method failed its comparison with measurements on such contacts. Against published electron barriers of 13 contacts on GaN and AlN, it was 1.16 eV off (root mean square), though studies of n-type and p-type layers differ by more than that among themselves. Within one study, the difference between two contacts was 1.00 eV off, which is worse than the 0.42 eV of predicting none. AlGaN₂, BN, most compounds and interface energies are unchecked. That comparison came before the search was made to favour stoichiometric faces, and a rerun of most of its cases was still worse than predicting none. The calculated gaps of GaN and AlN are 3.15 and 5.61 eV, against a measured 3.43 (Liu et al., MRS Proceedings) and 6.02 (Physical Review B 82, 075208, 2010). So these values are this method's, and aren't known to be a real contact's.", "properties": {}}, "notes": ["with one cell, the barrier is that of the arrangement found, and another search could give a different one", "on this polar face the barrier is rough, as the potential's slope in the semiconductor's middle is followed in a straight line to the face", "every interface is clean and at 0 K; the search lets the outer 3 to 4 Å of each crystal mix, which for a reactive metal can take up most or all of the contact, as that may be only 11 Å thick", "the search is short and can miss the lowest arrangement, and the barriers have no image lowering or band bending", "the k-mesh is shifted to leave out the zone's centre, so states at a band's very edge aren't sampled; a negative barrier means that the Fermi level lies in the band, and its size is rough", "VASP supplied the band edges' small steps from the k-mesh to the true extrema, and the spin–orbit shift", "in choosing the cells, any more or less N than a stoichiometric face has was priced at whichever end of the semiconductor's range of chemical potentials favours it least", "the search could add or remove outer atoms, so the element that meets the contact needn't be the one that usually ends this face"], "electron_barrier_eV": 2.88, "hole_barrier_eV": 2.73, "hse06_band_gap_eV": 5.61, "interface_energy_J_per_m2": 2.25, "interface_energy_with_no_reservoir_J_per_m2": 2.37, "values_are": "means over the cells", "cells_without_a_result": 0, "barrier_standard_error_eV": 0.27, "barrier_standard_error_is": "from the 0.27 eV by which such a contact's cells usually scatter", "chemical_potentials_against_the_elements_eV": {"Al": -1.63, "N": -1.63, "Ti": -1.37, "Pt": -0.82}, "cells": [{"contact_face": "(031)", "contact_strains_percent": [3.5, -1.3], "area_angstrom2": 75.2, "formula": "Al81N81Pt38Ti22", "electron_barrier_eV": 2.88, "hole_barrier_eV": 2.73, "interface_energy_J_per_m2": 2.25, "rough_electron_barrier_at_the_opposite_face_eV": 2.55, "k_mesh": [6, 2, 1], "largest_force_eV_per_angstrom": 0.044, "relaxation_settled": true, "thickest_mixed_layer_angstrom": 0.0, "contact_atoms": 60, "contact_atoms_over_3.6_angstrom_from_the_semiconductors": 39, "structure_from_the_learned_potential": {"lattice_angstrom": [[0.0, 5.38, 0.0], [-13.977, -2.69, 0.0], [0.658, 0.099, 35.6]], "species": ["Pt", "Pt", "Ti", "Pt", "Ti", "Pt", "Pt", "Ti", "Pt", "Pt", "Pt", "Pt", "Ti", "Pt", "Ti", "Ti", "Ti", "N", "N", "N", "N", "N", "N", "N", "N", "N", "Al", "Al", "Al", "Al", "Al", "Al", "Al", "Al", "Al", "N", "N", "N", "N", "N", "N", "N", "N", "N", "Al", "Al", "Al", "Al", "Al", "Al", "Al", "Al", "Al", "N", "N", "N", "N", "N", "N", "N", "N", "N", "Al", "Al", "Al", "Al", "Al", "Al", "Al", "Al", "Al", "N", "N", "N", "N", "N", "N", "N", "N", "N", "Al", "Al", "Al", "Al", "Al", "Al", "Al", "Al", "Al", "N", "N", "N", "N", "N", "N", "N", "N", "N", "Al", "Al", "Al", "Al", "Al", "Al", "Al", "Al", "Al", "N", "N", "N", "N", "N", "N", "N", "N", "N", "Al", "Al", "Al", "Al", "Al", "Al", "Al", "Al", "Al", "N", "N", "N", "N", "N", "N", "N", "N", "N", "Al", "Al", "Al", "Al", "Al", "Al", "Al", "Al", "Al", "N", "N", "N", "N", "N", "N", "N", "N", "N", "Al", "Al", "Al", "Al", "Al", "Al", "Al", "Al", "Al", "N", "N", "N", "N", "N", "N", "N", "N", "N", "Al", "Al", "Al", "Al", "Al", "Al", "Al", "Al", "Al", "Pt", "Pt", "Pt", "Pt", "Pt", "Ti", "Pt", "Pt", "Ti", "Pt", "Ti", "Pt", "Ti", "Pt", "Pt", "Ti", "Pt", "Pt", "Ti", "Pt", "Ti", "Pt", "Pt", "Ti", "Pt", "Pt", "Ti", "Pt", "Ti", "Pt", "Pt", "Ti", "Pt", "Pt", "Ti", "Pt", "Ti", "Pt", "Pt", "Ti", "Pt", "Pt", "Ti"], "cartesian_positions_angstrom": [[-5.158, 1.23, -14.675], [-7.718, -0.278, -14.653], [-7.631, 2.326, -14.675], [-10.078, 1.412, -14.397], [-10.459, -1.349, -13.958], [-12.773, 2.413, -13.619], [-12.937, -0.291, -13.602], [-1.263, 1.038, -13.603], [-1.65, 3.722, -13.314], [-6.064, 3.42, -13.011], [-3.638, 0.142, -12.58], [-8.678, 2.522, -12.324], [-3.89, 2.628, -12.304], [-8.963, -0.171, -12.29], [-6.355, 0.488, -12.295], [-11.079, 1.313, -11.844], [-0.064, 3.623, -11.481], [-4.523, 2.719, -10.364], [-12.46, 0.065, -10.316], [-6.233, 0.095, -10.339], [-3.099, 0.036, -10.29], [-1.406, 2.708, -10.264], [-7.774, 2.705, -10.251], [-10.942, 2.575, -10.234], [-0.012, 5.228, -10.219], [-9.425, 0.005, -10.209], [-4.661, -0.839, -9.784], [-7.789, -0.87, -9.751], [-10.928, -0.974, -9.726], [-6.165, 1.884, -9.713], [-3.017, 1.791, -9.678], [-13.938, -1.039, -9.646], [-9.294, 1.802, -9.624], [-1.65, 4.498, -9.587], [-12.437, 1.773, -9.46], [-4.667, -0.879, -7.854], [-10.894, -0.924, -7.812], [-7.764, -0.877, -7.832], [-6.188, 1.826, -7.827], [-3.082, 1.803, -7.796], [-13.961, -0.937, -7.772], [-9.316, 1.796, -7.754], [-1.578, 4.479, -7.732], [-12.433, 1.77, -7.646], [-6.215, 0.02, -7.219], [-4.646, 2.718, -7.201], [-9.321, -0.012, -7.194], [-7.75, 2.712, -7.196], [-3.14, 0.01, -7.167], [-1.543, 2.676, -7.154], [-12.416, -0.044, -7.124], [-10.855, 2.687, -7.128], [-0.023, 5.362, -7.105], [-12.422, -0.018, -5.255], [-9.32, -0.007, -5.296], [-10.865, 2.689, -5.258], [-6.212, 0.008, -5.313], [-7.756, 2.696, -5.299], [-3.118, 0.004, -5.284], [-4.654, 2.7, -5.304], [-0.01, -0.005, -5.245], [-1.549, 2.683, -5.276], [-0.002, 1.788, -4.654], [-10.862, -0.9, -4.659], [-12.421, 1.786, -4.666], [-7.761, -0.893, -4.685], [-9.306, 1.789, -4.68], [-4.669, 4.488, -4.678], [-6.208, 1.798, -4.687], [-1.567, 4.479, -4.666], [-3.112, 1.796, -4.675], [0.0, 1.793, -2.781], [-10.871, -0.897, -2.781], [-12.424, 1.793, -2.781], [-7.765, -0.897, -2.781], [-9.318, 1.793, -2.781], [-4.659, 4.483, -2.781], [-6.212, 1.793, -2.781], [-1.553, 4.483, -2.781], [-3.106, 1.793, -2.781], [-12.424, 0.0, -2.193], [-9.318, 0.0, -2.193], [-10.871, 2.69, -2.193], [-6.212, 0.0, -2.193], [-7.765, 2.69, -2.193], [-3.106, 0.0, -2.193], [-4.659, 2.69, -2.193], [0.0, 0.0, -2.193], [-1.553, 2.69, -2.193], [-12.424, 0.0, -0.294], [-9.318, 0.0, -0.294], [-10.871, 2.69, -0.294], [-6.212, 0.0, -0.294], [-7.765, 2.69, -0.294], [-3.106, 0.0, -0.294], [-4.659, 2.69, -0.294], [0.0, 0.0, -0.294], [-1.553, 2.69, -0.294], [0.0, 1.793, 0.294], [-10.871, -0.897, 0.294], [-12.424, 1.793, 0.294], [-7.765, -0.897, 0.294], [-9.318, 1.793, 0.294], [-4.659, 4.483, 0.294], [-6.212, 1.793, 0.294], [-1.553, 4.483, 0.294], [-3.106, 1.793, 0.294], [0.0, 1.793, 2.193], [-10.871, -0.897, 2.193], [-12.424, 1.793, 2.193], [-7.765, -0.897, 2.193], [-9.318, 1.793, 2.193], [-4.659, 4.483, 2.193], [-6.212, 1.793, 2.193], [-1.553, 4.483, 2.193], [-3.106, 1.793, 2.193], [-12.424, 0.0, 2.781], [-9.318, 0.0, 2.781], [-10.871, 2.69, 2.781], [-6.212, 0.0, 2.781], [-7.765, 2.69, 2.781], [-3.106, 0.0, 2.781], [-4.659, 2.69, 2.781], [0.0, 0.0, 2.781], [-1.553, 2.69, 2.781], [-12.435, 0.002, 4.683], [-9.32, -0.005, 4.682], [-10.885, 2.692, 4.68], [-6.196, 0.0, 4.687], [-7.754, 2.69, 4.682], [-3.104, 0.001, 4.691], [-4.648, 2.692, 4.691], [-0.01, 0.001, 4.697], [-1.557, 2.689, 4.699], [-0.006, 1.794, 5.282], [-10.888, -0.892, 5.254], [-12.438, 1.79, 5.269], [-7.752, -0.889, 5.242], [-9.324, 1.8, 5.224], [-4.642, 4.48, 5.282], [-6.193, 1.794, 5.258], [-1.561, 4.481, 5.289], [-3.104, 1.786, 5.289], [-9.325, 1.813, 7.107], [-7.743, -0.879, 7.147], [-6.188, 1.796, 7.17], [-10.894, -0.883, 7.163], [-12.44, 1.785, 7.184], [-4.636, 4.476, 7.207], [-13.98, -0.892, 7.204], [-3.111, 1.774, 7.211], [-1.567, 4.476, 7.209], [-7.766, 2.69, 7.652], [-9.32, 0.023, 7.656], [-10.877, 2.692, 7.704], [-6.182, 0.006, 7.734], [-4.645, 2.688, 7.791], [-0.015, -0.001, 7.768], [-1.566, 2.68, 7.785], [-12.437, 0.007, 7.782], [-3.098, -0.004, 7.834], [-7.792, 2.686, 9.543], [-9.304, 0.036, 9.539], [-10.873, 2.694, 9.6], [-6.158, 0.0, 9.677], [-4.661, 2.685, 9.739], [-0.028, 0.002, 9.673], [-1.58, 2.655, 9.696], [-12.432, 0.012, 9.791], [-3.097, -0.013, 9.81], [-6.252, 1.807, 10.239], [-7.773, -0.898, 10.091], [-9.316, 1.802, 10.225], [-10.802, -0.884, 10.186], [-12.424, 1.866, 10.306], [-4.646, 4.458, 10.381], [-14.016, -0.913, 10.31], [-3.117, 1.802, 10.423], [-1.528, 4.428, 10.367], [-7.372, 2.882, 12.196], [-10.057, -1.641, 12.407], [-7.611, 0.234, 12.313], [-10.24, 1.072, 12.611], [-12.603, 2.586, 12.711], [-12.462, -0.196, 12.716], [-0.883, 3.713, 12.713], [-3.425, 2.377, 12.905], [-1.2, 1.002, 13.284], [-3.561, -0.308, 13.286], [-5.751, 1.485, 13.645], [-6.327, -1.205, 14.293], [-8.845, -0.283, 14.411], [-8.769, 2.456, 14.618], [-11.262, -1.319, 14.819], [-11.389, 1.383, 15.113], [-13.776, -0.174, 15.081], [-13.824, 2.504, 15.269], [-2.177, 3.624, 15.126], [-2.376, 0.925, 15.752], [-4.723, -0.166, 15.922], [-4.665, 2.507, 15.842], [-7.115, 0.898, 16.163], [-7.412, 3.617, 16.702], [-9.772, -0.135, 16.884], [-9.972, 2.557, 17.035], [-12.292, -1.185, 17.145], [-12.518, 1.481, 17.596], [-0.932, -0.148, 17.665], [-0.874, 2.52, 17.686], [-3.263, 4.11, 17.757], [-3.542, 1.418, 18.275], [-5.839, -0.187, 18.442], [-5.891, 2.507, 18.56], [-8.289, 0.928, 18.673], [-8.59, 3.583, 19.231], [-10.996, 2.528, 19.42], [-10.968, -0.139, 19.465], [-13.374, -1.788, 19.586], [-13.634, 0.913, 20.005], [-2.039, -0.085, 20.096], [-2.128, 2.578, 20.118], [-4.366, 4.065, 20.343]]}, "structure_relaxed_in_r2scan": {"lattice_angstrom": [[0.0, 5.38, 0.0], [-13.977, -2.69, 0.0], [0.713, 0.113, 35.534]], "species": ["Pt", "Pt", "Ti", "Pt", "Ti", "Pt", "Pt", "Ti", "Pt", "Pt", "Pt", "Pt", "Ti", "Pt", "Ti", "Ti", "Ti", "N", "N", "N", "N", "N", "N", "N", "N", "N", "Al", "Al", "Al", "Al", "Al", "Al", "Al", "Al", "Al", "N", "N", "N", "N", "N", "N", "N", "N", "N", "Al", "Al", "Al", "Al", "Al", "Al", "Al", "Al", "Al", "N", "N", "N", "N", "N", "N", "N", "N", "N", "Al", "Al", "Al", "Al", "Al", "Al", "Al", "Al", "Al", "N", "N", "N", "N", "N", "N", "N", "N", "N", "Al", "Al", "Al", "Al", "Al", "Al", "Al", "Al", "Al", "N", "N", "N", "N", "N", "N", "N", "N", "N", "Al", "Al", "Al", "Al", "Al", "Al", "Al", "Al", "Al", "N", "N", "N", "N", "N", "N", "N", "N", "N", "Al", "Al", "Al", "Al", "Al", "Al", "Al", "Al", "Al", "N", "N", "N", "N", "N", "N", "N", "N", "N", "Al", "Al", "Al", "Al", "Al", "Al", "Al", "Al", "Al", "N", "N", "N", "N", "N", "N", "N", "N", "N", "Al", "Al", "Al", "Al", "Al", "Al", "Al", "Al", "Al", "N", "N", "N", "N", "N", "N", "N", "N", "N", "Al", "Al", "Al", "Al", "Al", "Al", "Al", "Al", "Al", "Pt", "Pt", "Pt", "Pt", "Pt", "Ti", "Pt", "Pt", "Ti", "Pt", "Ti", "Pt", "Ti", "Pt", "Pt", "Ti", "Pt", "Pt", "Ti", "Pt", "Ti", "Pt", "Pt", "Ti", "Pt", "Pt", "Ti", "Pt", "Ti", "Pt", "Pt", "Ti", "Pt", "Pt", "Ti", "Pt", "Ti", "Pt", "Pt", "Ti", "Pt", "Pt", "Ti"], "cartesian_positions_angstrom": [[-5.199, 1.232, -14.674], [-7.761, -0.275, -14.637], [-7.653, 2.3, -14.63], [-10.106, 1.398, -14.369], [-10.431, -1.345, -13.947], [-12.775, 2.422, -13.578], [-12.92, -0.289, -13.574], [-1.222, 1.043, -13.553], [-1.66, 3.735, -13.29], [-6.055, 3.461, -12.979], [-3.709, 0.078, -12.647], [-8.692, 2.597, -12.3], [-3.878, 2.585, -12.284], [-8.964, -0.117, -12.267], [-6.374, 0.507, -12.269], [-11.068, 1.379, -11.844], [-0.023, 3.637, -11.547], [-4.534, 2.712, -10.346], [-12.449, 0.078, -10.27], [-6.236, 0.093, -10.326], [-3.11, 0.042, -10.278], [-1.419, 2.713, -10.243], [-7.776, 2.709, -10.198], [-10.94, 2.594, -10.188], [-0.011, 5.245, -10.182], [-9.404, 0.011, -10.171], [-4.657, -0.842, -9.792], [-7.79, -0.866, -9.739], [-10.924, -0.956, -9.718], [-6.169, 1.886, -9.703], [-3.01, 1.794, -9.679], [-13.941, -1.019, -9.656], [-9.298, 1.81, -9.611], [-1.639, 4.501, -9.612], [-12.448, 1.785, -9.454], [-4.671, -0.883, -7.837], [-10.888, -0.918, -7.781], [-7.762, -0.877, -7.801], [-6.184, 1.818, -7.801], [-3.086, 1.802, -7.779], [-13.962, -0.929, -7.754], [-9.317, 1.797, -7.724], [-1.582, 4.482, -7.724], [-12.433, 1.774, -7.624], [-6.212, 0.016, -7.216], [-4.644, 2.717, -7.204], [-9.321, -0.01, -7.192], [-7.747, 2.709, -7.199], [-3.139, 0.008, -7.18], [-1.543, 2.682, -7.17], [-12.418, -0.04, -7.13], [-10.858, 2.69, -7.13], [-0.028, 5.367, -7.12], [-12.423, -0.017, -5.246], [-9.319, -0.007, -5.281], [-10.864, 2.691, -5.245], [-6.21, 0.009, -5.298], [-7.755, 2.696, -5.287], [-3.12, 0.005, -5.278], [-4.653, 2.7, -5.293], [-0.013, -0.004, -5.24], [-1.549, 2.686, -5.271], [-0.004, 1.789, -4.664], [-10.863, -0.899, -4.666], [-12.423, 1.788, -4.676], [-7.76, -0.893, -4.691], [-9.305, 1.79, -4.686], [-4.668, 4.488, -4.685], [-6.206, 1.799, -4.693], [-1.568, 4.48, -4.677], [-3.109, 1.797, -4.684], [0.0, 1.793, -2.781], [-10.871, -0.897, -2.781], [-12.424, 1.793, -2.781], [-7.765, -0.897, -2.781], [-9.318, 1.793, -2.781], [-4.659, 4.483, -2.781], [-6.212, 1.793, -2.781], [-1.553, 4.483, -2.781], [-3.106, 1.793, -2.781], [-12.424, 0.0, -2.193], [-9.318, 0.0, -2.193], [-10.871, 2.69, -2.193], [-6.212, 0.0, -2.193], [-7.765, 2.69, -2.193], [-3.106, 0.0, -2.193], [-4.659, 2.69, -2.193], [0.0, 0.0, -2.193], [-1.553, 2.69, -2.193], [-12.424, 0.0, -0.294], [-9.318, 0.0, -0.294], [-10.871, 2.69, -0.294], [-6.212, 0.0, -0.294], [-7.765, 2.69, -0.294], [-3.106, 0.0, -0.294], [-4.659, 2.69, -0.294], [0.0, 0.0, -0.294], [-1.553, 2.69, -0.294], [0.0, 1.793, 0.294], [-10.871, -0.897, 0.294], [-12.424, 1.793, 0.294], [-7.765, -0.897, 0.294], [-9.318, 1.793, 0.294], [-4.659, 4.483, 0.294], [-6.212, 1.793, 0.294], [-1.553, 4.483, 0.294], [-3.106, 1.793, 0.294], [0.0, 1.793, 2.193], [-10.871, -0.897, 2.193], [-12.424, 1.793, 2.193], [-7.765, -0.897, 2.193], [-9.318, 1.793, 2.193], [-4.659, 4.483, 2.193], [-6.212, 1.793, 2.193], [-1.553, 4.483, 2.193], [-3.106, 1.793, 2.193], [-12.424, 0.0, 2.781], [-9.318, 0.0, 2.781], [-10.871, 2.69, 2.781], [-6.212, 0.0, 2.781], [-7.765, 2.69, 2.781], [-3.106, 0.0, 2.781], [-4.659, 2.69, 2.781], [0.0, 0.0, 2.781], [-1.553, 2.69, 2.781], [-12.438, 0.001, 4.674], [-9.322, -0.006, 4.672], [-10.888, 2.691, 4.671], [-6.197, 0.003, 4.677], [-7.756, 2.69, 4.673], [-3.106, 0.002, 4.686], [-4.65, 2.694, 4.685], [-0.011, 0.002, 4.69], [-1.558, 2.69, 4.693], [-0.008, 1.794, 5.291], [-10.892, -0.893, 5.256], [-12.442, 1.787, 5.275], [-7.751, -0.888, 5.245], [-9.326, 1.8, 5.224], [-4.646, 4.482, 5.29], [-6.196, 1.794, 5.269], [-1.564, 4.482, 5.294], [-3.107, 1.788, 5.297], [-9.329, 1.81, 7.094], [-7.743, -0.879, 7.135], [-6.194, 1.797, 7.171], [-10.898, -0.888, 7.15], [-12.447, 1.779, 7.177], [-4.642, 4.482, 7.202], [-13.983, -0.894, 7.202], [-3.115, 1.779, 7.209], [-1.57, 4.477, 7.202], [-7.775, 2.693, 7.668], [-9.321, 0.019, 7.66], [-10.881, 2.686, 7.71], [-6.189, 0.006, 7.765], [-4.651, 2.696, 7.811], [-0.018, -0.005, 7.787], [-1.569, 2.682, 7.803], [-12.437, 0.001, 7.805], [-3.102, -0.003, 7.848], [-7.805, 2.695, 9.537], [-9.306, 0.03, 9.514], [-10.878, 2.683, 9.581], [-6.168, 0.008, 9.692], [-4.669, 2.704, 9.737], [-0.025, -0.005, 9.678], [-1.58, 2.661, 9.699], [-12.424, 0.001, 9.784], [-3.095, -0.009, 9.791], [-6.261, 1.827, 10.242], [-7.793, -0.898, 10.131], [-9.323, 1.789, 10.214], [-10.785, -0.899, 10.196], [-12.413, 1.858, 10.319], [-4.645, 4.481, 10.412], [-14.012, -0.916, 10.318], [-3.126, 1.804, 10.416], [-1.532, 4.432, 10.386], [-7.326, 2.805, 12.245], [-10.025, -1.657, 12.413], [-7.564, 0.168, 12.355], [-10.183, 1.047, 12.565], [-12.512, 2.523, 12.745], [-12.432, -0.235, 12.746], [-0.876, 3.819, 12.763], [-3.351, 2.366, 12.881], [-1.175, 1.022, 13.276], [-3.587, -0.326, 13.239], [-5.649, 1.454, 13.642], [-6.256, -1.214, 14.306], [-8.838, -0.307, 14.401], [-8.751, 2.432, 14.644], [-11.24, -1.364, 14.83], [-11.343, 1.343, 15.12], [-13.724, -0.132, 15.076], [-13.779, 2.546, 15.275], [-2.172, 3.605, 15.14], [-2.36, 0.884, 15.72], [-4.721, -0.188, 15.963], [-4.608, 2.482, 15.844], [-7.112, 0.902, 16.192], [-7.411, 3.606, 16.697], [-9.772, -0.122, 16.867], [-9.985, 2.572, 17.038], [-12.284, -1.181, 17.151], [-12.5, 1.461, 17.571], [-0.907, -0.149, 17.641], [-0.869, 2.507, 17.653], [-3.234, 4.098, 17.77], [-3.504, 1.414, 18.245], [-5.763, -0.174, 18.411], [-5.869, 2.518, 18.55], [-8.238, 0.898, 18.656], [-8.546, 3.569, 19.195], [-10.962, 2.517, 19.398], [-10.958, -0.155, 19.428], [-13.348, -1.804, 19.576], [-13.598, 0.905, 19.964], [-1.986, -0.115, 20.054], [-2.065, 2.542, 20.119], [-4.32, 4.062, 20.333]]}}], "notes_on_the_results": {"notes": ["the search could add or remove atoms at the chemical potentials given, as if from a reservoir, and the interface energy includes what that gained; had the two crystals been their only source, with pure elements left over, the same cells would give 2.37 J/m², or less if those elements reacted in turn"]}, "run_times": ["structure search with the learned potential PET-MAD (222 atoms): 995 s on 16 vCPUs (AMD EPYC).", "r²SCAN relaxation in our DFT code (222 atoms): 523 s on 16 vCPUs (AMD EPYC).", "r²SCAN single point in our DFT code (222 atoms): 1,035 s on 16 vCPUs (AMD EPYC)."]}